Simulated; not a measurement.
{"fragment": "CFC(O)O", "formula": "C2O2F", "face": "Cu(111)", "about": "Part of a network of reactions for the thermal atomic layer deposition of Cu on itself. The slab was cut from the crystal at rev-vdW-DF2's lattice (a = 3.608 Å), and is 6.2 Å thick, with its lowest 50% of atoms held. In rev-vdW-DF2's tests of this slab with Cl, CO and an adatom, a finer k-mesh than the energies' moved an energy of adsorption by up to 0.02 eV (1.4%), a wider cell (where the site was the same) by 0.03 eV (2.2%), and more held layers by 0.04 eV (3.0%), where the percentages are of those energies' mean size.", "method": "Plane-wave PAW DFT. rev-vdW-DF2 made the structures and vibrations, from starts that learned potentials proposed, and r²SCAN+rVV10, optB88-vdW and RPBE are single points on those structures. optB88-vdW is close kin to rev-vdW-DF2, so their agreement shows little, and RPBE has no dispersion, so it binds large fragments too weakly. A star marks what is adsorbed. Each fragment is alone in its cell on a clean face, where a film that grows is crowded and rough. Energies are electronic, with no zero-point energy unless they say so. The slab is Cu64, with its lowest 32 atoms held, in a cell of 0.90 nm² by 22.5 Å, with a dipole correction. Its k-mesh is 2×2 shifted for structures and 4×4 shifted for energies, which are extrapolated from a Gaussian smearing of 0.2 eV. Each energy had a search for lower electronic states. rev-vdW-DF2's also tested for a magnet, and the other methods have spin only where it found one. Free molecules and solids were relaxed in rev-vdW-DF2 too, in cells and meshes of their own, and each method has one cutoff for them and the slab. Atoms count as bonded within 1.22 times the sum of their covalent radii plus 0.1 Å, and hollows of different stacking aren't told apart. Wavenumbers are with the slab held still, so by the reduced mass the stretch of a bond to one of its atoms is too low, by up to about half where that atom is much the lighter.", "search": "The learned potential PET-MAD relaxed 112 starts, which were made by docking it at random sites. It then tried 96 changes to the lowest. Another learned potential relaxed 144 more starts. DFT relaxed 5 of the proposed structures.", "known_errors": ["Against 9 binding energies of H, O and small molecules on Ru, Rh and Ir, derived from measurements, the mean absolute error was 0.33 eV (29% of the mean size) in rev-vdW-DF2, 0.49 (43%) in r²SCAN+rVV10, 0.33 (29%) in optB88-vdW and 0.29 (25%) in RPBE. In rev-vdW-DF2, all of them were too strong. RPBE's error is mostly that of NH₃ and two alkanes, which it binds too weakly or not at all. In rev-vdW-DF2, 7 differences between them of over 0.2 eV (0.61 on average) were 25% off, and 100% had the right sign. So rev-vdW-DF2 missed our pass mark (0.2 eV and 25%, with differences under 50% off and 85% right in sign). Trends between faces are barely tested. No measured case had a halogen, a precursor or a large ligand, or was on Mo or a compound.", "A random 75 early fragments were searched again, about three times as hard and from another seed. In rev-vdW-DF2 that found a state over 0.1 eV lower (3% of a mean formation energy) in 6 of them, by at most 0.8 eV. The larger ones among them had had about 50 to 65 starts on PET-MAD, where later ones have 112."], "formation_energy_eV": {"reaction": "2 H2O(g) + 2 CH4(g) + HF(g) → CFC(O)O* + 6.5 H2(g)", "rev-vdW-DF2": 5.22, "r²SCAN+rVV10": 5.4, "optB88-vdW": 5.05, "RPBE": 6.46, "range": "1.41 eV, 25% of their mean size (0.35 eV without RPBE)", "signs": "agree"}, "in_rev-vdW-DF2": {"bonded": "O to 2 Cu; C to 2 Cu", "bonds_to_the_slab_Å": {"O1–Cu(s)": [1.99, 2.07], "C4–Cu(s)": [1.99, 2.0]}, "own_bonds_Å": {"O1–C2": 1.36, "C2–O3": 1.21, "C2–C4": 1.51, "C4–F5": 1.37}, "bader_charge_e": -1.03, "bader_charges_e": {"O1": -1.09, "C2": 1.53, "O3": -1.06, "C4": 0.21, "F5": -0.62}, "work_function_eV": {"clean": 5.02, "with_it": 6.17}, "d_band_centre_of_the_bonded_atoms_when_clean_eV": -2.44, "largest_move_of_a_slab_atom_Å": 0.15, "wavenumbers_cm-1": "45 68 116 187 213 249 305 337 496 668 676 877 974 1015 1681", "poses_and_their_eV_above_it_on_the_structures_mesh": [["O to 2 Cu; C to 2 Cu", 0.0], ["O to 1 Cu (×2); C to 1 Cu; C to 2 Cu", 0.38]], "structure_Å": "O1 0.00 0.00 1.59; C2 -1.09 -0.20 2.38; O3 -1.02 -0.33 3.58; C4 -2.40 -0.25 1.62; F5 -3.42 -0.55 2.48; Cu(s) 0.68 -1.26 0.09; Cu(s) -0.50 1.07 -0.01; Cu(s) -1.95 -1.34 0.01; Cu(s) -3.05 0.94 0.14"}, "run_times": ["a search for a fragment's poses with the learned potential PET-MAD (69 atoms): 710 s on 16 vCPUs (Intel Xeon).", "relaxations with a learned potential, and not DFT (69 atoms): 22 s on one shared H100.", "rev-vdW-DF2 relaxation of a slab, 6 runs (64 to 69 atoms): 33 to 155 s each on 16 vCPUs (AMD EPYC, Intel Xeon).", "rev-vdW-DF2 single point on a slab, with a search for lower electronic states, 3 runs (64 to 69 atoms): 61 to 575 s each on 16 vCPUs (AMD EPYC, Intel Xeon).", "r²SCAN+rVV10 single point on a slab, with a search for lower electronic states, 2 runs (64 to 69 atoms): 156 to 473 s each on 16 vCPUs (AMD EPYC, Intel Xeon).", "optB88-vdW single point on a slab, with a search for lower electronic states, 2 runs (64 to 69 atoms): 51 to 89 s each on 16 vCPUs (AMD EPYC, Intel Xeon).", "RPBE single point on a slab, with a search for lower electronic states, 2 runs (64 to 69 atoms): 42 to 46 s each on 16 vCPUs (AMD EPYC).", "rev-vdW-DF2 force constants of an adsorbate by finite differences in the DFT code (69 atoms): 692 s on 16 vCPUs (AMD EPYC)."]}